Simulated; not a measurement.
{"formula": "MoAlP", "space_group": "I4mm", "property": "plasma frequency and Fermi velocity", "method": {"name": "r²SCAN", "program": "The DFT code and BoltzTraP2 26.3.1", "known_error": "In our tests on 28 metals, its plasma frequencies missed the measured ones by 13% in the median and were mostly too high, most of all in the magnets Fe and FeSn, at 1.7 and 2.6 times the measured."}, "notes": ["BoltzTraP2 interpolated the bands from 444 irreducible k-points. The sums over the Fermi surface are at 300 K, without spin–orbit coupling. The plasma frequency is Drude's, unscreened. All electrons are taken to have one mean free path λ, which isn't calculated. Correlations that make electrons heavier are left out."], "values": {"plasma_frequency_eV": 1.81, "rms_fermi_velocity_1e5_m_per_s": 4.6, "resistivity_times_mean_free_path_1e-16_ohm_m2": 69.3, "lowest_plasma_frequency_eV": 1.27, "highest_plasma_frequency_eV": 2.03, "resistivity_times_mean_free_path_along_best_axis_1e-16_ohm_m2": 56.2, "resistivity_times_mean_free_path_along_worst_axis_1e-16_ohm_m2": 129}, "structure": {"cell": {"a": 3.181, "c": 8.21}, "sites": [["Mo", "2a", 0, 0, 0], ["Al", "2a", 0, 0, 0.3162], ["P", "2a", 0, 0, 0.6384]], "relaxed_in": "r²SCAN", "starting_structure": "a calculated one from the Alexandria database"}, "ground_state": {"method": "r²SCAN", "program": "dft", "energy_above_hull_meV_per_atom": 84, "magnetic_order": "none"}, "notes_on_the_results": {"notes": ["The plasma frequency is 2.03 eV in the ab plane and 1.27 along c, with a root mean square of 1.81. On their own k-mesh, these sums have 0.082 states per eV and atom at the Fermi level.", "The resistivity times λ is 56.2 × 10⁻¹⁶ Ω m² in the ab plane and 129 along c, with a harmonic mean of 69.3."]}, "run_times": {"this_property": ["r²SCAN single point with band energies, 3 runs (3 atoms, 1,125 k-points): from 9 s (bands at 320 k-points) to 15 s (bands at 444 k-points) on 4 vCPUs (Intel Xeon), summing to 37 s.", "BoltzTraP2, band interpolation and Boltzmann transport, 2 runs (3 atoms, 2 bands): 4 s (161 irreducible k-points) and 4 s (444 irreducible k-points) on 4 vCPUs (Intel Xeon).", "Together these used 3.0 vCPU-minutes."]}}